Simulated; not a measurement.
{"formula": "CuNiFe2Cr8S16", "space_group": "R3m", "property": "band gap and magnetic moments under pressure", "method": {"name": "r²SCAN, from cells of slightly less and more volume with the shape and atoms relaxed, at 0 K", "program": "dft", "known_error": "In our tests of r²SCAN on nine mostly stiff crystals without moments, the gap's dE/d ln V was on average 1.0 eV from the measured one and its dE/dP 7 meV per GPa, though a soft crystal's error per GPa can be many times that, and those tests say nothing of a magnet's slopes."}, "notes": ["The remaining notes are on the crystal's structure and ground state.", "r²SCAN's large moments can open a gap in a chalcogenide or pnictide of Fe, Co or Ni that is really a metal, as FeSe is, though a real gap may also be over twice as wide.", "r²SCAN can choose the wrong magnetic order, or give one to a crystal that really has none."], "caution": "Some of these results are doubtful; see the notes after them.", "values": {"gap_slope_with_pressure_meV_per_GPa": 0.3, "gap_slope_with_log_volume_eV": -0.03, "least_direct_gap_slope_with_log_volume_eV": null, "log_moment_slope_with_log_volume": 0.54, "hydrostatic_bulk_modulus_GPa": 93.9}, "structure": {"cell": {"a": 7.012, "c": 34.177}, "sites": [["Cu", "3a", 0, 0, 0.0004], ["Ni", "3a", 0, 0, 0.5013], ["Fe", "3a", 0, 0, 0.1251], ["Fe", "3a", 0, 0, 0.6253], ["Cr", "3a", 0, 0, 0.3136], ["Cr", "3a", 0, 0, 0.8133], ["Cr", "9b", 0.1637, 0.8363, 0.396], ["Cr", "9b", 0.1639, 0.8361, 0.8954], ["S", "3a", 0, 0, 0.1914], ["S", "3a", 0, 0, 0.4348], ["S", "3a", 0, 0, 0.6919], ["S", "3a", 0, 0, 0.9335], ["S", "9b", 0.1569, 0.8431, 0.2695], ["S", "9b", 0.1567, 0.8433, 0.7697], ["S", "9b", 0.177, 0.823, 0.5214], ["S", "9b", 0.1777, 0.8223, 0.0225]], "relaxed_in": "r²SCAN", "starting_structure": "a calculated one from the Materials Project"}, "ground_state": {"method": "r²SCAN", "program": "dft", "energy_above_hull_meV_per_atom": 0, "band_gap_eV": 0.15, "magnetic_order": "ferrimagnetic"}, "notes_on_the_results": {"notes": ["With 1% less and more volume (steps of 0.01 in ln V), and the shape and atoms relaxed, in the same magnetic order, the pressure changes by +0.96 and −0.92 GPa, which is a bulk modulus of 93.9 GPa. Each 1% of volume changes a by 0.33% and c by 0.35%.", "The r²SCAN gap changes by 0 meV when squeezed and by 0 meV when stretched, so dE/d ln V is −0.03 eV and dE/dP is 0.3 meV per GPa.", "The least direct gap is given no slope, since the cell folds the bands of a smaller one.", "The integral of the spin density's size, which is 1.28 μB per atom, changes by −0.54% when squeezed and by +0.54% when stretched, so d ln m/d ln V is 0.54. The net moment doesn't change.", "A slope of under 1 eV in the volume is within the method's error, so even its sign is unsure."]}, "run_times": {"this_property": ["r²SCAN relaxation in a fixed cell, 5 runs (28 atoms, 108 k-points, spin-polarised): from 70 s (1 step) to 2.4 min (4 steps) on 16 vCPUs (Intel Xeon), summing to 9.0 min.", "r²SCAN single point with band energies, 3 runs (28 atoms, 108 k-points, bands at 35 k-points, spin-polarised): 80 s to 2.1 min each on 16 vCPUs (Intel Xeon), summing to 5.0 min.", "Together these used 3.7 vCPU-hours."]}}